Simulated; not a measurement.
{"material": "amorphous Al₅₅Hf₄₅ oxynitride with 46% N", "family": "amorphous high-κ oxides", "design": {"base": "Hf", "second": "Al", "second_percent": 55, "third": null, "third_percent": 0, "fourth": null, "fourth_percent": 0, "nitrogen": 46}, "nominal_atomic_percent": {"Al": 22.89, "Hf": 18.73, "N": 26.85, "O": 31.52}, "method": "One cell of this glass, which learned potentials quenched from the melt and DFT then relaxed. One cell's values scatter about the glass's. Springs kept the hot anions from pairing. So fast a quench leaves more disorder than a real glass has, and the composition may really crystallise or unmix. VASP then calculated the cells in r²SCAN+rVV10 at one k-point, without spin. A cell counts as relaxed if no force is over 0.15 eV/Å. A learned potential proposes how the ions follow a strain or a field, and directions in which it slides are pinned. That can leave one cell's modulus a fifth too high. The moduli are Voigt's averages, an upper bound. Neighbours are counted within 1.32 times the cation's usual distance to its three nearest anions, and their means are over the cations. The mean bond length averages each kind of bond's median. The formation energy is from the elements' crystals and molecules, whose runs had their own cutoff and k-meshes, with no correction. The electrons' responses are plain r²SCAN's. The spectrum is of independent electrons on a finer mesh, with the empty bands raised by HSE06's shift. Tauc's line is fitted where α is 30,000 to 200,000 per cm, and no gap is given where it ends well below the cells' lowest transitions. The index is at 633 nm, from ε∞ in a finite field, with that spectrum's dispersion.", "check_against_measurements": {"summary": "Against measurements on dense films and bulk glasses of oxides and oxynitrides, this method's mean error, and its root-mean-square error in a change, were: density 1% low and 5% (45 cases); Young's modulus 18% low and 21% (29 cases); index 1% high and 3% (34 cases); dielectric constant κ 3% low and 37% (76 cases); Tauc gap 13% low and 23% (31 cases, and 1 with no value). Over amorphous materials of all sorts, they were 1% high and 2% for 50 bond lengths, and 1% high and 13% for 53 coordination numbers. No formation energy or thermal conductivity was compared.", "properties": {"density": {"bar": "met", "least_change_taken_as_resolved": "12%"}, "Young's modulus": {"bar": "missed, with an error in a change of 21% (23% among films), against a bar of 11% and 64% for predicting no change", "least_change_taken_as_resolved": "26%"}, "refractive index": {"bar": "missed, with an error in a change of 4.1% among films, against a bar of 3.5% and 19% for predicting no change", "least_change_taken_as_resolved": "7%"}, "dielectric constant κ": {"bar": "missed, with an error in a change of 37% (45% among films), against a bar of 15% and 90% for predicting no change", "least_change_taken_as_resolved": "57%"}, "Tauc gap": {"bar": "missed, with an error in a change of 23%, against a bar of 9% and 39% for predicting no change", "least_change_taken_as_resolved": "26%"}, "mean bond length": {"bar": "missed, with an error in a change of 2.7% among films, against a bar of 2% and 22% for predicting no change", "least_change_taken_as_resolved": "4%"}, "mean coordination number": {"bar": "missed, with an error in a change of 13% (15% among films), against a bar of 10% and 69% for predicting no change", "least_change_taken_as_resolved": "17%"}}}, "atoms_in_the_cell": {"Al": 23, "Hf": 19, "N": 27, "O": 32}, "density_g_per_cm3": 6.76, "youngs_modulus_gpa": 175.84, "mean_coordination": 4.929, "mean_bond_length_angstrom": 1.992, "formation_energy_ev_per_atom": -2.507, "static_dielectric_constant": 16.938, "refractive_index": 2.183, "tauc_gap_ev": 3.5, "bulk_modulus_gpa": 153.826, "shear_modulus_gpa": 67.141, "electronic_dielectric_constant": 4.551, "hse06_gap_between_levels_at_gamma_ev": 3.661, "failures": [], "structure_from_the_learned_potential": {"cubic_cell_side_angstrom": 10.641, "positions_angstrom": {"Al": [[1.051, 0.644, 4.286], [8.454, 9.11, 0.805], [10.258, 5.476, 7.493], [6.044, 10.311, 2.273], [3.631, 6.905, 1.147], [5.299, 4.355, 3.658], [7.92, 8.612, 4.367], [1.707, 10.432, 8.22], [6.104, 7.525, 9.732], [9.666, 10.506, 9.135], [2.108, 5.288, 8.289], [6.227, 2.537, 9.149], [4.982, 9.982, 5.032], [3.333, 8.439, 9.044], [9.845, 5.021, 10.368], [3.279, 7.553, 6.633], [3.579, 2.392, 8.364], [10.542, 8.599, 3.297], [7.794, 7.529, 6.967], [8.527, 3.459, 7.407], [7.841, 1.206, 0.231], [8.013, 5.297, 4.9], [4.292, 10.588, 10.221]], "Hf": [[8.277, 1.913, 3.534], [6.305, 10.319, 8.066], [5.391, 7.24, 4.122], [10.586, 3.234, 5.323], [6.135, 4.603, 0.643], [5.768, 2.434, 5.915], [0.361, 1.724, 1.154], [2.791, 9.599, 2.512], [0.034, 5.04, 2.713], [0.603, 7.718, 0.078], [0.495, 8.45, 6.337], [2.4, 6.341, 3.799], [0.52, 2.612, 8.402], [4.192, 1.802, 2.556], [9.06, 0.266, 6.227], [8.071, 6.66, 1.893], [2.899, 3.704, 5.414], [2.175, 4.163, 0.51], [5.333, 5.157, 7.879]], "N": [[9.142, 4.648, 6.146], [9.82, 9.067, 10.251], [2.329, 8.851, 7.507], [4.203, 5.546, 4.635], [0.651, 5.98, 9.321], [6.73, 6.636, 8.216], [2.349, 5.705, 1.73], [1.375, 4.488, 4.146], [5.122, 9.056, 9.296], [0.215, 3.802, 0.851], [7.582, 9.384, 6.77], [4.883, 1.308, 9.106], [7.887, 0.618, 9.094], [9.778, 2.122, 7.047], [4.389, 2.799, 4.344], [4.188, 3.461, 7.006], [10.588, 10.121, 7.515], [1.129, 4.315, 7.013], [0.144, 1.223, 9.9], [6.768, 3.312, 7.571], [3.611, 6.375, 8.022], [7.275, 6.981, 5.173], [3.755, 7.793, 2.793], [9.897, 1.026, 4.452], [4.361, 10.564, 1.424], [6.252, 9.289, 3.799], [8.789, 8.505, 2.567]], "O": [[7.519, 1.453, 5.379], [9.7, 7.174, 7.109], [9.618, 3.392, 3.473], [10.035, 6.382, 1.056], [2.711, 2.466, 1.25], [6.296, 1.379, 2.792], [4.5, 8.36, 5.643], [6.844, 3.924, 4.502], [1.699, 2.007, 5.209], [2.645, 10.15, 9.719], [9.58, 8.989, 4.988], [8.067, 5.097, 0.454], [9.488, 4.165, 8.799], [6.942, 2.698, 0.123], [1.517, 0.74, 2.573], [5.083, 6.405, 0.202], [1.275, 9.49, 4.374], [9.029, 1.46, 1.572], [2.526, 3.7, 9.201], [7.314, 7.81, 0.352], [0.434, 6.931, 3.548], [3.761, 0.096, 3.966], [1.897, 7.024, 5.693], [7.217, 10.357, 0.965], [5.21, 4.1, 9.582], [2.709, 7.769, 10.558], [8.841, 5.632, 3.384], [5.26, 0.477, 6.373], [1.013, 8.803, 1.831], [6.234, 5.886, 2.593], [2.147, 1.472, 7.864], [5.016, 3.691, 1.993]]}}, "structure_relaxed_by_dft": {"cubic_cell_side_angstrom": 10.639, "positions_angstrom": {"Al": [[1.142, 0.622, 4.319], [8.454, 9.128, 0.824], [10.216, 5.407, 7.347], [6.034, 10.405, 2.32], [3.633, 6.891, 1.167], [5.233, 4.322, 3.606], [7.905, 8.611, 4.365], [1.712, 10.429, 8.238], [6.1, 7.506, 9.728], [9.701, 10.506, 9.159], [2.145, 5.27, 8.258], [6.246, 2.55, 9.136], [4.98, 9.958, 5.043], [3.34, 8.48, 9.082], [9.78, 5.025, 10.374], [3.284, 7.544, 6.667], [3.605, 2.378, 8.327], [10.522, 8.602, 3.332], [7.791, 7.528, 6.969], [8.535, 3.421, 7.381], [7.871, 1.212, 0.253], [7.97, 5.267, 4.865], [4.321, 10.622, 10.227]], "Hf": [[8.319, 1.836, 3.489], [6.32, 10.329, 8.074], [5.39, 7.204, 4.155], [10.573, 3.172, 5.277], [6.082, 4.563, 0.649], [5.795, 2.421, 5.819], [0.461, 1.768, 1.126], [2.829, 9.562, 2.526], [10.615, 5.039, 2.721], [0.636, 7.708, 0.161], [0.503, 8.435, 6.344], [2.367, 6.34, 3.812], [0.572, 2.636, 8.39], [3.885, 1.823, 2.521], [9.089, 0.258, 6.227], [8.015, 6.663, 1.87], [2.904, 3.705, 5.416], [1.995, 4.366, 0.361], [5.369, 5.136, 7.828]], "N": [[9.119, 4.59, 6.077], [9.861, 9.063, 10.287], [2.317, 8.822, 7.554], [4.181, 5.538, 4.645], [0.849, 5.829, 9.557], [6.732, 6.629, 8.21], [2.264, 5.761, 1.735], [1.346, 4.469, 4.123], [5.137, 9.064, 9.309], [0.102, 3.815, 0.87], [7.589, 9.384, 6.768], [4.917, 1.306, 9.085], [7.92, 0.602, 9.112], [9.815, 2.111, 7.062], [4.33, 2.776, 4.298], [4.227, 3.434, 6.964], [10.606, 10.096, 7.532], [1.123, 4.345, 6.994], [0.179, 1.248, 9.882], [6.773, 3.282, 7.537], [3.643, 6.35, 8.019], [7.278, 6.97, 5.182], [3.77, 7.767, 2.808], [9.973, 0.988, 4.445], [4.357, 0.001, 1.444], [6.239, 9.286, 3.799], [8.778, 8.503, 2.581]], "O": [[7.605, 1.481, 5.394], [9.733, 7.128, 7.139], [9.564, 3.383, 3.479], [9.978, 6.404, 1.054], [2.536, 2.569, 1.104], [6.361, 1.42, 2.885], [4.504, 8.338, 5.669], [6.758, 3.947, 4.508], [1.711, 2.009, 5.246], [2.678, 10.183, 9.723], [9.576, 8.969, 5.012], [8.016, 5.114, 0.437], [9.484, 4.265, 8.733], [6.951, 2.694, 0.126], [1.721, 0.852, 2.631], [5.072, 6.395, 0.204], [1.293, 9.467, 4.381], [9.103, 1.42, 1.561], [2.575, 3.67, 9.145], [7.317, 7.839, 0.329], [0.41, 6.933, 3.574], [3.732, 0.047, 4.003], [1.905, 7.016, 5.721], [7.213, 10.381, 1.001], [5.246, 4.11, 9.545], [2.738, 7.832, 10.613], [8.787, 5.635, 3.357], [5.308, 0.473, 6.345], [1.005, 8.846, 1.876], [6.187, 5.847, 2.585], [2.163, 1.458, 7.844], [4.893, 3.652, 1.951]]}}, "run_times": ["melt and quench on the learned potential PET-MAD-S 1.6 (with VASP's single points, to correct its pressure), 6 runs (101 to 103 atoms): 4,839 to 7,153 s each on 4 vCPUs (AMD EPYC).", "r²SCAN+rVV10 relaxation in VASP, 6 runs (101 to 103 atoms): 260 to 577 s each on 16 vCPUs (AMD EPYC, Intel Xeon).", "r²SCAN response to a field in VASP, 4 runs (101 to 103 atoms): 755 to 1,446 s each on 16 vCPUs (AMD EPYC, Intel Xeon).", "r²SCAN+rVV10 force constants in VASP, 4 runs (101 to 103 atoms): 452 to 845 s each on 16 vCPUs (AMD EPYC, Intel Xeon).", "r²SCAN+rVV10 elastic constants in VASP, 6 runs (101 to 103 atoms): 605 to 1,102 s each on 16 vCPUs (AMD EPYC).", "HSE06 levels in VASP, 4 runs (101 to 103 atoms): 162 to 215 s each on 16 vCPUs (AMD EPYC).", "r²SCAN optical spectrum in VASP, 4 runs (101 to 103 atoms): 589 to 923 s each on 16 vCPUs (AMD EPYC)."]}